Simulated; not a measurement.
{"film": "amorphous InGaZnO₄ (cooled at 270 K/ps)", "defect": "one added H", "series": "Added H atoms in amorphous InGaZnO₄ (cooled at 270 K/ps), from site to site", "method": "Plane-wave PAW DFT in our DFT code, at the one k-point (¼, ¼, ¼) and at the film's own fixed lattice. r²SCAN found the structures, with the middle of a smooth cutoff at 330 eV in the searches and then at 540 eV. HSE06, DD-PBE0 and HISS are single points at those structures, at 510 eV. DD-PBE0 has 1/ε∞ = 0.279 of exact exchange, by the film's calculated ε∞, and HISS is a double range-separated hybrid. An even number of electrons was relaxed without spin, and then tested for a lower magnetic state in r²SCAN, but in the hybrids only at saddles with a narrow gap. \"HSE06, relaxed\" is no single point, but has each structure converged again in HSE06. At each charge DFT relaxed starting structures about the site, and for a full shell that stayed there a learned potential proposed more. The lowest form at the site was taken, which needn't be the lowest in the cell. Where hops were searched, it then settled, step by step, into any lower minimum that it reaches with its electrons kept, either over less than 0.2 eV or, if that minimum is no hop away, by a way no higher than its lowest hop. Values are for the settled form unless they say otherwise. H was searched throughout one sphere, of radius 3.5 Å about an O, so its forms lie at different places. At +1 it's a hydroxyl. At −1 it was searched as H⁻ on metal, and separately as a hydroxyl beside two electrons that metals trap within 4.2 Å of the H, and a level takes the lower of those in each method unless it says otherwise. That second search mostly began by drawing two metals together as the O between them made way. It had no learned potential, hops or settling, so how fast its form arises is unknown, and charge 0 wasn't started from it. A formation energy has the Fermi level at the conduction edge, counts O from ½O₂ and H from ½H₂ at rest, and has Kumagai and Oba's correction for a charge's images. A level (q/q′) is the Fermi level at which those charges tie. Levels are counted from the same method's conduction edge in the perfect cell, with its atoms at rest, so a negative one is in the gap and a positive one in the band. That edge is at Γ, from a 2×2×2 mesh. Electrons that spread over more than a quarter of the atoms are the band's, and give no value. Atoms' shares and charges, lengths and harmonic wavenumbers are r²SCAN's. A free energy adds the ideal gas and three modes for each atom that comes or goes, and no other change in the film's vibrations or edges. To see whether the glass itself had relaxed, each full shell's form was undone, with any missing O put back in the best of up to 25 holes. A form one hop away wasn't, and may include such a gain. It's the end of one of the lowest few hops, and others may end lower. In, Ga and Zn count as bonded to O within 2.65, 2.35 and 2.5 Å, and to H within 2.45, 2.2 and 2.25. A bond to O is broken or made if it passes that by 0.15 Å on both sides. Coordinates are in Å from the O, the vacant site, the H or the middle of two H.", "film's_making": "The film is modelled by 8 cubic, periodic and stoichiometric cells of 168 atoms, with no surface and no hydrogen of their own. A learned potential cooled each from a melt, at 270 K/ps from 1,900 to 700 K, at no pressure. r²SCAN relaxed the cells to zero pressure, though a cube keeps a shear stress of about 1 GPa, and aged them: it put a vacancy (neutral, and +2) or a proton at each O, or a hydride beside each metal atom, relaxed, undid that and relaxed again, and kept any form that was over 0.04 eV lower with no O–O or metal–metal bond. A wider search can still find lower ones. A sputtered or ALD film isn't made so, and its structure may differ.", "known_errors": "At 34 sites r²SCAN's search was repeated with twice the effort and another seed. Of their 60 forms, 49 kept their energy within 0.05 eV. Seven came out lower, by up to 0.4 eV (about 30% of r²SCAN's gap), and four higher, by up to 0.75. Forms in five compositions were relaxed again in cells eight times as large, in r²SCAN at the lower cutoff and with no new search. Some bare vacancies then gave their electrons to the band, and fell by 0.4 to 1.5 eV (30% of r²SCAN's gap or more), so the small cell can hold forms that a film wouldn't. They were all three neutral ones whose filled level lay within 0.3 eV of the conduction edge, three of 13 from there to 0.7, and seven of nine at +1 within 0.6, but none of 13 deeper forms. With electrons kept at the defect, 39 levels moved by 0.05 eV (root mean square; 4% of that gap), and 81 formation energies by 0.06, but 20 others, in which more than five atoms move over 0.5 Å, by 0.18 (15%). At the same structures, 16 r²SCAN levels differed in VASP by 0.04 eV, and 40 formation energies by 0.07 (root mean squares; 3 and 5% of the gap). From each method's conduction edge, 29 levels lay on average 0.57 eV higher in r²SCAN than in the RPA with G₀W₀'s edge, and 0.40 higher in HSE06 (19 and 14% of G₀W₀'s gap). DD-PBE0's and HISS's differed from the RPA's by 2 and 5% of it (root mean squares), though their gaps are 17% wider. Those tests were made before the hydroxyl was searched at −1. With about twice the starts its energy stayed within 0.05 eV at 17 of 24 sites, fell at six, by up to 0.3 eV (about 25% of r²SCAN's gap), and rose at one, by 0.4. A site then also starts from the whole cell's other minima, which lowered about one in eight, by a median of 0.3 eV and up to 1.2. Others may be missed by as much. In cells eight times as large, 20 forms with two electrons trapped beside one H were relaxed again too. Five of the nine whose filled level lay over r²SCAN's conduction edge or within 0.3 eV of it gave them to the band, but none of 11 deeper ones. With their electrons kept, their levels moved by 0.05 eV (root mean square; 3% of r²SCAN's gap). With the hydroxyl, 13 r²SCAN levels differed in VASP by 0.02 eV (2% of the gap), and 11 lay on average 0.57 eV over the RPA's, HSE06's 0.36 over, DD-PBE0's 0.04 under and HISS's 0.06 over (19, 12, 1 and 2% of G₀W₀'s gap). The correction for images puts its whole charge at the H, which by a model of two point charges lowers its level by about 0.02 eV.", "lab_check": "We found no measured thermodynamic level or formation energy of this defect in an amorphous film, so those and their trends with composition are unchecked. r²SCAN and HSE06 make H a shallow donor in crystalline ZnO, In₂O₃ and β-Ga₂O₃, as H or muonium is observed to be, while DD-PBE0 and HISS put its (+1/−1) level 0.3 eV under β-Ga₂O₃'s conduction edge. In dense amorphous InGaZnO₄ each method makes the lowest H⁺ stabler than the lowest H⁻ up to the conduction edge, in all eight cells, and in HSE06 no neutral atom was stable at any of 58 sites, as measured carriers and muons imply. A hydroxyl beside two trapped electrons, which was searched after that check, is stabler than the cell's lowest H⁺ at the edge in one of them in DD-PBE0 and HISS, and in none in r²SCAN or HSE06. With no bar set, H⁻'s filled level there (at the 50 or so sites where it stood out from the valence band) was on average 27% shallower in HSE06 than a measured state that grows with H but may be OH's, and 3 to 6% deeper in HISS and DD-PBE0. Five of hydrogen's harmonic wavenumbers in crystalline ZnO and In₂O₃ were 5.3% from measured ones in r²SCAN (root mean square, with the stretches' anharmonicity taken out), which just misses our bar of 5%. HSE06's gap of amorphous InGaZnO₄ is 21% under measured ones, and DD-PBE0's and HISS's are 8 to 9% over.", "cell": {"atoms": "In24 Ga24 Zn24 O96", "side_Å": 12.91, "film's_density_g/cm³": 5.75}, "site": "cell 6, site 118, an O that was chosen at random, apart from its cell's others", "cell's_gap_eV": {"r²SCAN": 1.33, "HSE06": 2.44, "DD-PBE0": 3.42, "HISS": 3.37, "HSE06, relaxed": 2.51}, "calculated_static_permittivity_in_the_correction": 12.3, "charges": [{"charge": "+1", "starting_structures": "55, of which 13 went to another place or bonding", "hydrogen_is": "a hydroxyl", "hydrogen": [{"nearest_O_Å": 0.965, "next_O_Å": 2.63, "between_those_O_Å": 3.25, "nearest_O's_metals": "Zn at 2.03 Å (4 O), Zn at 2.07 Å (4 O), In at 2.33 Å (6 O)", "Bader_charge_e": 0.57}], "from_the_chosen_site_Å": 2.57, "film's_change": {"furthest_move": "Zn by 1.58 Å", "move_over_0.5_Å": "4 Zn, 1 In and 1 O", "bonds_broken": "2 In–O and 4 Zn–O", "bonds_made": "2 In–O and 4 Zn–O"}, "atoms_within_3.5_Å_xyz": "H 0.00 0.00 0.00; O 0.42 -0.85 -0.19; Zn 0.80 -2.04 1.42; Zn -0.75 -2.19 -1.24; O -2.12 0.17 1.55; Zn -0.88 1.52 -2.09; O 0.22 0.23 -2.83; In 1.70 -1.06 -2.13; O -1.78 2.32 -0.58; Ga -1.02 -0.14 2.97; O 0.62 -0.95 3.00; O 2.08 2.39 0.81; O -2.54 -1.75 -1.48; O -0.10 -3.44 0.17; Ga 3.24 1.16 -0.01; In -1.92 2.39 1.59; O 3.20 -0.07 1.32; O -0.46 1.66 3.01", "H's_wavenumbers_cm⁻¹": [3752, 807, 529], "formation_energy_eV": {"r²SCAN": -1.23, "HSE06": -1.13, "DD-PBE0": -0.77, "HISS": -0.97, "HSE06, relaxed": -1.11}, "of_which_the_images'_correction_in_r²SCAN_eV": 0.09}, {"charge": "0", "searched_without": "any start from the hydroxyl beside trapped electrons, which with one electron may be a form too, and the lowest", "starting_structures": "2, of which 1 trapped their charge elsewhere in the film and 1 gave electrons to the conduction band", "no_form": "r²SCAN found none here, and the hybrids weren't tried."}, {"charge": "−1", "searched_as": "H⁻ on metal", "starting_structures": "45, of which 3 went to another place or bonding and 4 gave electrons to the conduction band", "hydrogen_is": "H on metal", "hydrogen": [{"nearest_O_Å": 2.423, "its_metals": "In at 1.90 Å (5 O), In at 1.93 Å (4 O)", "Bader_charge_e": -0.42}], "from_the_chosen_site_Å": 2.95, "film's_change": {"furthest_move": "O by 0.99 Å", "move_over_0.5_Å": "1 O and 1 In", "bonds_broken": "1 In–O", "bonds_made": "1 In–O"}, "atoms_within_3.5_Å_xyz": "H 0.00 0.00 0.00; In -1.86 0.19 0.30; In 1.34 -0.25 1.37; O 2.37 0.17 -0.46; O -0.85 -0.54 2.23; O -1.74 0.03 -1.97; Zn -0.54 -1.30 -2.49; O -2.17 -2.05 0.25; O -1.67 2.12 1.45; Ga -1.15 -2.34 1.73; O 1.35 1.58 2.50; O 0.37 -2.89 -1.66; O 0.61 -2.88 1.69", "H's_wavenumbers_cm⁻¹": [1384, 1050, 444], "highest_filled_Kohn–Sham_level_with_over_8%_on_H,_where_near_or_over_the_valence_edge_eV": {"r²SCAN": -1.31, "HSE06": -2.11, "DD-PBE0": -3.07, "HISS": -2.92, "HSE06, relaxed": -2.18}, "formation_energy_eV": {"r²SCAN": 0.93, "HSE06": 0.74, "DD-PBE0": 0.29, "HISS": 0.27, "HSE06, relaxed": 0.7}, "of_which_the_images'_correction_in_r²SCAN_eV": 0.13, "to_add_for_a_free_energy_eV": {"for its H, against 0.05 bar of H₂": {"100 °C": 0.29}}}, {"charge": "−1", "searched_as": "a hydroxyl beside two trapped electrons", "starting_structures": "93, of which 38 gave electrons to the conduction band, 14 went to another place or bonding and 8 trapped their charge elsewhere in the film", "hydrogen_is": "a hydroxyl", "hydrogen": [{"nearest_O_Å": 0.968, "next_O_Å": 2.54, "between_those_O_Å": 3.42, "nearest_O's_metals": "Zn at 2.01 Å (4 O), Zn at 2.06 Å (4 O), In at 2.34 Å (6 O)", "Bader_charge_e": 0.59}], "trapped_electrons": {"of_the_highest_filled_level": "In with 3 O has 19% (and gains 0.72 e), Ga with 3 O has 15% (and gains 0.50 e)", "closest_of_those_metals": "In–Ga at 2.57 Å, against 2.93 in the perfect film"}, "from_the_chosen_site_Å": 2.81, "film's_change": {"furthest_move": "Zn by 1.71 Å", "move_over_0.5_Å": "3 Zn, 3 O, 3 In and 1 Ga", "bonds_broken": "6 In–O, 1 Ga–O and 3 Zn–O", "bonds_made": "4 In–O, 1 Ga–O and 6 Zn–O"}, "atoms_within_3.5_Å_xyz": "H 0.00 0.00 0.00; O 0.21 -0.92 -0.20; O 0.32 2.15 1.31; Zn 0.48 -2.08 1.42; Zn -0.99 -2.18 -1.30; O -2.35 -0.06 1.51; Zn -1.17 1.30 -2.23; O -0.03 -0.03 -2.85; In 1.50 -1.23 -2.13; O -1.99 2.10 -0.70; O 0.23 -0.97 3.05; In -1.88 2.20 1.54; O 3.03 -0.22 1.23; O 2.94 0.22 -1.74; O -0.39 -3.46 0.09", "H's_wavenumbers_cm⁻¹": [3694, 863, 593], "trapped_electrons'_Kohn–Sham_level_eV": {"r²SCAN": -0.75, "HSE06": -1.45, "DD-PBE0": -2.34, "HISS": -2.06, "HSE06, relaxed": -1.52}, "formation_energy_eV": {"r²SCAN": 0.25, "HSE06": 0.08, "DD-PBE0": -0.33, "HISS": -0.21, "HSE06, relaxed": 0.03}, "of_which_the_images'_correction_in_r²SCAN_eV": 0.1, "relaxed_at_+1,_in_r²SCAN_at_the_lower_cutoff": {"over_the_form_given_at_+1_eV": 0.37, "film's_furthest_atom_from_its_first_place_Å": 1.62}}], "level_(+1/−1)_from_the_conduction_edge_eV": {"r²SCAN": 0.74, "HSE06": 0.61, "DD-PBE0": 0.22, "HISS": 0.38, "HSE06, relaxed": 0.57}, "that_level_with_each_form_at_−1_eV": {"searched as H⁻ on metal": {"r²SCAN": 1.08, "HSE06": 0.93, "DD-PBE0": 0.53, "HISS": 0.62, "HSE06, relaxed": 0.9}, "searched as a hydroxyl beside two trapped electrons": {"r²SCAN": 0.74, "HSE06": 0.61, "DD-PBE0": 0.22, "HISS": 0.38, "HSE06, relaxed": 0.57}}, "stable_charge_at_the_conduction_edge,_before_any_hop": {"r²SCAN": "+1", "HSE06": "+1", "DD-PBE0": "+1", "HISS": "+1", "HSE06, relaxed": "+1"}, "those_methods_agree_on_it": true, "notes": ["In the second form at −1, the film doesn't go back once the defect is undone, but in r²SCAN stays 0.23 eV over where it began."], "note_on_the_runs": "A run of rough relaxations has up to four, with the time of all and the steps of the longest.", "run_times": ["rough r²SCAN relaxations of a search, in our DFT code, 32 runs (168 to 169 atoms): 38 to 524 s each on 8 vCPUs (AMD EPYC).", "relaxations with a learned potential, and not DFT, 2 runs (169 atoms): 3 to 7 s each on one shared H100.", "r²SCAN relaxation and single point, in our DFT code, 7 runs (168 to 169 atoms): 172 to 270 s each on 8 vCPUs (AMD EPYC, Intel Xeon).", "single points in HSE06, DD-PBE0, HISS, with the search for lower states, in our DFT code, 3 runs (168 to 169 atoms): 41 to 51 s each on one H200.", "HSE06 relaxation and single point, in our DFT code, 3 runs (168 to 169 atoms): 21 to 23 s each on one H200.", "r²SCAN force constants by finite differences, in our DFT code, 3 runs (169 atoms): 240 to 840 s each on 8 vCPUs (AMD EPYC, Intel Xeon).", "the molecule H₂ in each method, in our DFT code (2 atoms): 52 s on one H200.", "rough r²SCAN relaxations of a search, in our DFT code, 26 runs (168 to 169 atoms): 180 to 2,534 s each on 4 vCPUs (AMD EPYC, Intel Xeon).", "single points in HSE06, DD-PBE0, HISS, with the search for lower states, in our DFT code (169 atoms): 42 s on one H100.", "HSE06 relaxation and single point, in our DFT code (169 atoms): 28 s on one H100.", "single points in r²SCAN, HSE06, DD-PBE0, HISS, with the search for lower states, in our DFT code (168 atoms): 133 s on one H200.", "single points in HSE06, with the search for lower states, in our DFT code (168 atoms): 43 s on one H200."]}